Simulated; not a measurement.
{"formula": "Hg3ZrS2Cl6", "space_group": "P2_1/c", "property": "relaxed structure and formation energy", "method": {"name": "r²SCAN+rVV10", "program": "dft", "known_error": "On layered crystals in our tests, it missed measured formation enthalpies by 0.08 eV per atom and volumes by 1.9% on average. Its competing phases and elements may have used any of our builds. Put on one zero, their energies agreed within 0.13 meV per atom in nine of ten, but about one magnetic run in fifty ended in another state."}, "notes": ["A learned potential took the relaxation's first steps, and DFT finished it. No distortion of lower symmetry was looked for, except any that an order of spins or orbitals brings, so the crystal may be unstable against one.", "The values with spin–orbit coupling rest on a further run, with no atom moved. All the others leave it out.", "The hull is built from a list of measured and predicted phases of these elements, in the same method. Most of those were relaxed by a learned potential and then loosely by DFT, which in a few left the potential's cell as it was.", "In our tests the cohesive energies of 22 transition metals missed by 0.4 eV per atom on average, and a compound carries its elements' errors in proportion.", "A label such as Hg1 counts that element's sites, in the structure's order.", "Our list of phases has no other structure of this formula, so none was compared.", "The gap of a halide in r²SCAN+rVV10 is typically 25 to 35% too narrow, by our tests."], "values": {"formation_energy_eV_per_atom": -1.261, "energy_above_hull_meV_per_atom": 0, "cohesive_energy_eV_per_atom": 3.11, "band_gap_eV": 3.12, "gap_is_direct": false, "least_direct_gap_eV": 3.25, "density_g_per_cm3": 5.18, "volume_Å3_per_atom": 25.9, "magnetic_order": "none", "formation_energy_with_spin_orbit_eV_per_atom": -1.26, "band_gap_with_spin_orbit_eV": 3.09, "least_direct_gap_with_spin_orbit_eV": 3.24, "dimensions_of_bonding": 2, "is_polar": false, "nearest_neighbours_Å": {"Hg–S": 2.4, "Zr–Cl": 2.47}, "neighbours": {"Hg1 and Hg2": "2 S at 2.40 to 2.42 Å (171 to 180° apart) and 4 Cl at 2.97 to 3.26 Å [more Cl from 3.53 Å]", "Zr": "6 Cl (4 at 2.47 and 2 at 2.48 Å) [ZrCl₆ octahedron]", "S": "3 Hg (2 at 2.40 and 1 at 2.42 Å)", "Cl1 and Cl2": "1 Zr at 2.47 to 2.48 Å and 2 Hg at 2.97 to 3.18 Å", "Cl3": "1 Zr at 2.47 Å and 1 Hg at 3.00 Å (Zr–Cl–Hg 128°)"}, "shortest_distances_of_other_pairs_Å": {"Hg–Hg": 3.69}, "lowest_mixture_of_other_formulas": [{"formula": "Hg3S2Cl2", "space_group": "I2_13", "share_of_atoms": 0.583, "formation_energy_eV_per_atom": -0.562, "structure_is_from": "the Materials Project"}, {"formula": "ZrCl4", "space_group": "P2/c", "share_of_atoms": 0.417, "formation_energy_eV_per_atom": -2.161, "structure_is_from": "the Materials Project"}], "energy_above_that_mixture_meV_per_atom": -33}, "measured": ["Measured at an unlisted temperature: a = 6.622 Å, b = 7.350 Å, c = 12.908 Å and β = 91.76° (Beck and Hedderich, Journal of Solid State Chemistry 172, 12, 2003; COD 1534936). The relaxed volume is 1.0% smaller. In the measured cell, the relaxed fractional coordinates put every atom within 0.05 Å of its measured place.", "Measured on Hg3S2ZrCl6 (monoclinic): density 5.13 g/cm³ (X-ray density).", "Measured: volume 26.16 Å³/atom (diffraction)."], "structure": {"cell": {"a": 6.546, "b": 7.337, "c": 12.95, "beta": 92.29}, "sites": [["Hg", "2a", 0, 0, 0], ["Hg", "4e", 0.0081, 0.1971, 0.2631], ["Zr", "2d", 0.5, 0, 0.5], ["S", "4e", 0.1633, 0.5435, 0.6688], ["Cl", "4e", 0.1738, 0.6432, 0.9397], ["Cl", "4e", 0.3544, 0.0548, 0.6702], ["Cl", "4e", 0.3697, 0.2049, 0.9342]], "relaxed_in": "r²SCAN+rVV10", "before_relaxation": {"source": "a measured one from the Crystallography Open Database", "space_group": "P2_1/c", "cell": {"a": 6.622, "b": 7.35, "c": 12.908, "beta": 91.76}, "sites": [["Hg", "2a", 0, 0, 0], ["Hg", "4e", 0.0096, 0.2029, 0.2617], ["Zr", "2d", 0.5, 0, 0.5], ["S", "4e", 0.1572, 0.5404, 0.6685], ["Cl", "4e", 0.18, 0.6449, 0.9406], ["Cl", "4e", 0.3538, 0.0506, 0.6704], ["Cl", "4e", 0.3694, 0.2083, 0.9346]]}}, "notes_on_the_results": {"notes": ["Through its 2 S and 4 Cl, each Hg shares edges with 4 Hg, and corners with 4 Zr. Through its 6 Cl, Zr shares corners with 12 Hg.", "The strongest bonds, judged by their lengths, form layers and separate ZrCl₆ groups, and the shortest contact between those is Hg–Cl at 2.97 Å.", "The formation energy is relative to solid Hg, ω-Zr (lower in r²SCAN+rVV10 than its usual form), orthorhombic S₈ and Cl₂ molecules.", "The relaxed crystal is itself among the listed phases, one from the Materials Project, and the Materials Project or the COD lists a sample in its space group.", "No moments survive from a start with parallel spins.", "The band gap is indirect, from a point near k = (0.1, 0.01, −0.24) to the zone-boundary point k = (0.5, 0.5, −0.5). The least direct gap lies at Γ. Here k is in the reciprocal axes of the conventional cell."]}, "run_times": {"relaxation_and_ground_state": ["r²SCAN+rVV10 single point, 2 runs (24 atoms): 19 s (12 k-points) and 32 s (18 k-points, spin-polarised) on 4 vCPUs (Intel Xeon).", "r²SCAN+rVV10 relaxation (24 atoms, 18 k-points, 7 steps): 22 s on 16 vCPUs (AMD EPYC).", "r²SCAN+rVV10 relaxation (24 atoms, 64 k-points, 2 steps): 3 s on one H100 GPU.", "r²SCAN+rVV10 single point with band energies (24 atoms, 18 k-points, bands at 58 k-points): 25 s on 16 vCPUs (AMD EPYC).", "r²SCAN+rVV10 single point with band energies, 2 runs (24 atoms, 18 k-points): 16 s (bands at 15 k-points) and 51 s (bands at 40 k-points) on 4 vCPUs.", "r²SCAN+rVV10+SOC single point with band energies (24 atoms, 12 k-points, bands at 13 k-points): 3 s on one H100 GPU.", "Together these used 20 vCPU-minutes and 7 s of an H100."]}}